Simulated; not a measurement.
{"formula": "PrAlO3", "space_group": "R-3c", "property": "the electronic and static permittivities, Born charges and optical vibrations at Γ", "method": {"name": "the dielectric response, starting from the crystal as relaxed in r²SCAN+D4", "program": "our DFT code", "run_in": "r²SCAN+D4", "as_run": ["Our DFT code calculated the response to a field by perturbation theory in r²SCAN, and the vibrations at Γ from displacements in r²SCAN+D4, for the relaxed crystal."], "by_quantity": ["birefringence: r²SCAN, of the electrons alone, at long wavelengths; in size", "electronic permittivity: r²SCAN", "refractive index: r²SCAN, of the electrons alone, at long wavelengths"], "in_general": "Perturbation theory gives the electronic permittivity and, except in most magnets, the Born charges. Where it can't take the ground state's functional, another stands in. Harmonic vibrations give the ions' part. Against measurements, r²SCAN's electronic permittivity was typically 5% off (HSE06's 2%), at worst 31% high or 66% low, and the top frequency 3%. Across 120 crystals, r²SCAN's static permittivity was typically 4% off below 20, and 21% above. Our DFT code gives the electrons' response and force constants. A repeat uses VASP. Our own scripts take slopes where runs give only forces or Berry phases, impose symmetry and sum rules, find the modes, and apply Gonze and Lee's formulas.", "caveats": ["Our PAW files hold the 4f electrons of Pr in the core, as those of a trivalent ion, so its 4f moments and levels are left out unless a method treats that shell by name."]}, "notes": ["Our DFT code calculated the response to a field by perturbation theory in r²SCAN, and the vibrations at Γ from displacements in r²SCAN+D4, for the relaxed crystal."], "structure": {"cell": {"a": 5.341, "c": 12.967}, "sites": [["Pr", "6a", 0, 0, 0.25], ["Al", "6b", 0, 0, 0], ["O", "18e", 0.4591, 0, 0.25]], "relaxed_in": "r²SCAN+D4", "starting_structure": "a calculated one from the Materials Project"}, "values": {"electronic_permittivity": "4.3 (in r²SCAN)", "static_permittivity": 23.1, "refractive_index": "2.073 (in r²SCAN)", "birefringence": "0.021 (in r²SCAN)", "lowest_optical_vibration_at_Γ_in_cm⁻¹": 54, "highest_vibration_at_Γ_without_the_longitudinal_shift_in_cm⁻¹": 778, "highest_vibration_at_Γ_with_the_longitudinal_shift_in_cm⁻¹": 778}, "notes_on_the_results": {"notes": ["Electronic permittivity ε∞, with the ions held: 4.33 in the plane of a and b and 4.24 along c, with a mean of 4.30. Well below the gap and above the vibrations, the mean gives a refractive index of 2.073, and the birefringence is 0.021, with the lower index for a field along c.", "Born charges in e, as means over directions: Pr +4.28, Al +2.95, O −2.41.", "Static permittivity, with the ions free and the cell held: 20.7 in the plane of a and b and 27.9 along c, with a mean of 23.1. Of the 18.8 that the ions add to the mean, 7.71 comes from the vibration at 200 cm⁻¹ (kinetic energy 52% O, 33% Pr and 16% Al), 6.52 from that at 163 cm⁻¹ (54% O, 34% Pr and 12% Al) and 2.98 from that at 437 cm⁻¹ (63% Al and 37% O). The polar vibrations' mean frequency, weighted by what each adds and taken over inverse squares, is 202 cm⁻¹.", "Optical vibrations at Γ, without the longitudinal shift, run from 54 to 778 cm⁻¹, and number 27. The lowest one's kinetic energy is 91% O, and the highest one's 100% O. With the field that a long polar wave brings, the polar vibrations reach 749 cm⁻¹ at most, so the highest frequency is still the 778 of one that isn't polar."]}, "run_times": {"this_calculation": ["Our DFT code, r²SCAN+D4 finite-difference Γ-point phonons with their ground state (10 atoms, 108 k-points): 10 s on 16 vCPUs (AMD EPYC).", "Our DFT code, r²SCAN DFPT permittivity and Born charges with their ground state (10 atoms, 108 k-points, 144-point k-mesh for the field's response in a reduced basis): 2.6 min on 4 vCPUs (AMD EPYC).", "Together these used 13 vCPU-minutes."]}}